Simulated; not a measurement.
{"material": "amorphous Si₈₈Ti₇Al₅ oxide", "nominal_atomic_percent": {"Al": 1.68, "O": 66.39, "Si": 29.58, "Ti": 2.35}, "how_its_cells_were_made": "The learned potential PET-MAD-S 1.6 cooled 6 melts of about 101 atoms (starting temperature 4400 to 4500 K) at 97 to 99 K/ps, with its pressure corrected to DFT's, to 45% of their starting temperature, and then to 300 K in a few ps. VASP, in r²SCAN+rVV10 without spin, then relaxed each glass's atoms and volume at 0 K. Springs kept the hot anions from pairing. So fast a quench leaves more disorder than a real glass has, and the composition may really crystallise or unmix.", "cell": "Number 4 of 6. One cell's values scatter about the glass's.", "atoms_in_the_cell": {"Al": 2, "O": 67, "Si": 30, "Ti": 2}, "structure": {"method": "A learned potential's quench, last relaxed in r²SCAN+rVV10 by our DFT code.", "cubic_cell_side_angstrom": 11.518, "positions_angstrom": {"Al": [[3.36, 5.8, 5.59], [8.59, 1.41, 10.68]], "O": [[4.24, 9.85, 9.02], [9.36, 2.72, 1.85], [0.79, 8.81, 5.85], [1.14, 2.2, 11.43], [3.44, 1.72, 1.79], [0.89, 4.84, 11.2], [9.09, 1.06, 8.78], [4.53, 1.77, 6.13], [5.45, 0.24, 2.06], [3.13, 3.58, 10.56], [11.22, 4.76, 7.09], [4.87, 11.13, 11.11], [6.65, 4.62, 4.83], [8.47, 3.12, 10.84], [11.25, 6.85, 2.65], [8.77, 5.07, 7.98], [8.44, 7.72, 7.62], [0.9, 11.14, 0.4], [2.29, 3.96, 1.6], [9.96, 0.84, 0.08], [0.09, 0.76, 9.54], [6.45, 3.27, 7.09], [8.02, 10.18, 8.36], [7.71, 0.99, 0.98], [4.62, 2.16, 8.73], [4.52, 7.16, 9.31], [9.65, 0.01, 2.63], [0.07, 11.24, 5.19], [3.7, 0.5, 4.08], [2.58, 8.36, 7.77], [3.39, 3.12, 4.01], [7.36, 4.42, 1.28], [10.66, 5.71, 9.55], [4.07, 7.15, 4.88], [4.85, 4.07, 1.99], [6.55, 5.95, 7.06], [5.07, 8.4, 6.99], [11.18, 7.2, 0.07], [7.72, 9.7, 5.85], [10.66, 6.65, 5.26], [6.15, 6.29, 2.51], [4.4, 4.69, 6.29], [2.79, 9.48, 11.19], [5.25, 4.55, 9.44], [5.41, 2.44, 11.22], [7.07, 6.47, 9.54], [11.26, 1.38, 7.09], [5.42, 5.92, 0.05], [10.52, 3.15, 8.91], [7.52, 7.46, 4.64], [9.88, 4.98, 0.53], [10.25, 9.35, 4.14], [3.26, 9.61, 5.57], [7.17, 0.49, 10.12], [1.73, 5.8, 5.89], [5.59, 9.26, 4.45], [9.97, 9.01, 1.62], [9.07, 5.53, 3.29], [7.87, 9.66, 3.16], [1.93, 1.63, 5.69], [2.58, 0.32, 10.07], [11.47, 4.66, 4.29], [1.09, 8.81, 1.62], [1.66, 10.92, 7.19], [10.09, 9.67, 6.81], [2.95, 10.62, 2.03], [6.57, 0.75, 7.54]], "Si": [[2.06, 9.43, 6.64], [3.39, 1.78, 5.0], [8.77, 3.81, 0.75], [10.28, 4.67, 8.39], [11.03, 9.73, 5.48], [4.14, 8.39, 8.32], [3.6, 10.58, 10.31], [5.91, 5.15, 1.39], [9.44, 9.92, 2.85], [8.57, 9.25, 7.15], [5.55, 6.05, 9.96], [11.02, 5.66, 11.13], [4.51, 8.59, 5.44], [3.9, 0.32, 2.49], [7.75, 6.32, 8.07], [5.51, 1.99, 7.38], [10.67, 1.59, 8.56], [1.15, 0.74, 10.76], [4.59, 3.17, 10.01], [3.52, 3.24, 2.37], [1.92, 10.0, 0.95], [7.63, 0.19, 8.6], [0.19, 5.45, 5.73], [0.9, 0.56, 6.3], [1.87, 3.63, 0.06], [9.27, 1.11, 1.51], [11.23, 7.97, 1.49], [6.01, 4.62, 6.32], [7.18, 9.04, 4.49], [10.55, 5.93, 3.76]], "Ti": [[7.36, 5.91, 3.79], [5.95, 0.81, 0.37]]}}, "density": {"method": "The volume that VASP's r²SCAN+rVV10 gave after the learned potential's quench.", "known_error": "It was 4% from the measured density (root mean square) in 45 oxide glasses and dense films.", "g_per_cm3": 2.24}, "thermal_conductivity": {"method": "Calculated by the harmonic theory of Allen and Feldman, in r²SCAN+rVV10 without spin, by our plane-wave PAW DFT code. That relaxed the cell's atoms again at its volume, to 0.003 eV/Å, and found its force constants by perturbation theory, at 500 eV and Γ. They were interpolated to 4×4×4 wavevectors, with the long-ranged forces of the Born charges. A mode's diffusivity sums its couplings to the others by the heat flux, and we gave that sum's delta function a Gaussian's standard deviation of 1.5 meV, which is four spacings of the lower half of the modes. The modes have Bose–Einstein statistics, and the structure is frozen at every temperature. Anharmonicity, the long free paths of sound waves, any electrons' heat and a film's interfaces are left out.", "known_error": "It usually reads low, and it failed its check on films. For about 55 bulk oxide glasses at room temperature, it gave a median 0.8 of the measured value, and 0.65 to 1.1 for eight in ten. About a quarter of those were measured as diffusivities, which we multiplied by our own heat capacities. For 19 oxide and nitride films the median was 0.8 too, but that range was 0.5 to 1.6, and it predicted the changes between one laboratory's films no better than assuming none. In–Zn and In–Ga–Zn oxides read 0.45 to 0.75, and no oxide of Hf or Zr could be checked. Other temperatures are nearly unchecked, and the cold values can be much lower still, as Si₃N₄'s was at 100 K.", "at_300_k_w_per_m_k": 0.915, "along_x_y_and_z_at_300_k_w_per_m_k": [1.03, 0.843, 0.87], "by_temperature_w_per_m_k": {"100 K": 0.46, "150 K": 0.636, "200 K": 0.759, "250 K": 0.848, "300 K": 0.915, "400 K": 1.01, "500 K": 1.06, "600 K": 1.1}}, "dielectric_response": {"method": "Perturbation theory in r²SCAN+rVV10 by our DFT code, on a shifted 2×2×2 mesh, with the ions' part from the harmonic modes at Γ. One soft mode can dominate that part in a cell.", "known_error": "These weren't themselves checked against measurements. In 356 oxide cells both constants were a median 2% above those of a method in VASP, whose static constant erred by about 25% against measured oxides. That one was 1.6 to 1.8 times too high for five of nine films with much La or Zr, and only 0.4 to 0.6 of the four highest measured constants, those of Nb₂O₅, SrTa₂O₆, LaLuO₃ and a bismuth borate.", "electronic_dielectric_constant": 2.22, "static_dielectric_constant": 4.18, "mean_born_charges_e": {"Al": 2.45, "O": -1.64, "Si": 3.25, "Ti": 3.73}}, "run_times": ["r²SCAN+rVV10 relaxation, perturbation theory with a field and Allen–Feldman sums in our DFT code (101 atoms): 426 s on 16 vCPUs (AMD EPYC)."]}